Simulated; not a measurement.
{"formula": "La3Ni2Pt13", "space_group": "P6/mmm", "property": "relaxed structure and formation energy", "method": {"name": "r²SCAN", "program": "our DFT code", "known_error": "On magnetic metals in our tests, it missed measured formation enthalpies by 0.08 eV per atom and volumes by 2% on average. Its competing phases and elements may have used any of our builds. Put on one zero, their energies agreed within 0.13 meV per atom in nine of ten, but about one magnetic run in fifty ended in another state."}, "notes": ["A learned potential took the relaxation's first steps, and DFT finished it. No distortion of lower symmetry was looked for, except any that an order of spins or orbitals brings, so the crystal may be unstable against one.", "The values with spin–orbit coupling rest on a further run, with no atom moved and the spins started along c. All the others leave it out. In our tests on six compounds, our DFT code and VASP differed by 0.01 eV per atom on average in the coupling's effect on the formation energy.", "The hull is built from a list of measured and predicted phases of these elements, in the same method. Most of those were relaxed by a learned potential and then loosely by DFT, which in a few left the potential's cell as it was.", "In our tests the cohesive energies of 22 transition metals missed by 0.4 eV per atom on average, and a compound carries its elements' errors in proportion.", "The states at the Fermi level are averaged over about 0.1 eV.", "A label such as La1 counts that element's sites, in the structure's order.", "The formation energy is relative to double hcp La, ferromagnetic fcc Ni and fcc Pt.", "Our list of phases has no other structure of this formula, so none was compared."], "caution": "Some of these results are doubtful; see the notes after them.", "structure": {"cell": {"a": 5.398, "c": 12.879}, "sites": [["La", "1a", 0, 0, 0], ["La", "2e", 0, 0, 0.3321], ["Ni", "2c", "1/3", "2/3", 0], ["Pt", "3g", 0.5, 0, 0.5], ["Pt", "4h", "1/3", "2/3", 0.3282], ["Pt", "6i", 0.5, 0, 0.1551]], "relaxed_in": "r²SCAN", "before_relaxation": {"source": "a guess, made by putting other elements into another crystal's structure, and relaxing or resizing it with learned potentials", "space_group": "P6/mmm", "cell": {"a": 5.406, "c": 12.872}, "sites": [["La", "1a", 0, 0, 0], ["La", "2e", 0, 0, 0.3326], ["Ni", "2c", "1/3", "2/3", 0], ["Pt", "3g", 0.5, 0, 0.5], ["Pt", "4h", "1/3", "2/3", 0.3279], ["Pt", "6i", 0.5, 0, 0.1545]]}}, "values": {"formation_energy_eV_per_atom": -0.793, "energy_above_hull_meV_per_atom": 0, "cohesive_energy_eV_per_atom": 6.07, "band_gap_eV": 0.0, "states_at_fermi_level_per_eV_per_atom": 0.68, "unenhanced_sommerfeld_coefficient_mJ_per_K2_per_mol_of_atoms": 1.61, "density_g_per_cm3": 15.69, "volume_Å3_per_atom": 18.06, "magnetic_order": "ferromagnetic", "kind_of_order_is_decided_in_this_method": false, "net_moment_μB_per_formula_unit": 0.72, "formation_energy_with_spin_orbit_eV_per_atom": -0.77, "band_gap_with_spin_orbit_eV": 0.0, "states_at_fermi_level_with_spin_orbit_per_eV_per_atom": 0.69, "dimensions_of_bonding": 3, "is_polar": false, "nearest_neighbours_Å": {"Ni–Pt": 2.53, "Pt–Pt": 2.7, "La–Ni": 3.12, "La–Pt": 3.12}, "neighbours": {"La1": "6 Ni at 3.12 Å and 12 Pt at 3.36 Å", "La2": "18 Pt (6 at 3.12, 6 at 3.46 and 6 at 3.53 Å)", "Ni": "6 Pt at 2.53 Å, 3 La at 3.12 Å and 3 Ni at 3.12 Å", "Pt1": "8 Pt (4 at 2.70 and 4 at 2.71 Å) and 4 La at 3.46 Å [icosahedron]", "Pt2": "9 Pt (3 at 2.71, 3 at 2.72 and 3 at 3.12 Å) and 3 La at 3.12 Å", "Pt3": "2 Ni at 2.53 Å, 6 Pt (4 at 2.70 and 2 at 2.72 Å) and 4 La (2 at 3.36 and 2 at 3.53 Å)"}, "lowest_mixture_of_other_formulas": [{"formula": "LaNiPt4", "space_group": "P6/mmm", "share_of_atoms": 0.667, "formation_energy_eV_per_atom": -0.775, "structure_is_by_analogy": true}, {"formula": "LaPt5", "space_group": "P6/mmm", "share_of_atoms": 0.333, "formation_energy_eV_per_atom": -0.83, "structure_is_from": "the Materials Project"}], "energy_above_that_mixture_meV_per_atom": 0}, "notes_on_the_results": {"notes": ["The relaxed crystal is itself among the listed phases, one built by analogy with a form of La₃Ni₁₃B₂.", "The magnetic order is undecided, since the lowest states are too close to rank with confidence. DFT often gives a metal weak moments that the real one lacks, so this one's may not be real."]}, "run_times": {"relaxation_and_ground_state": ["The learned potential PET-OMat, first guess at the structure, which DFT may not use (18 atoms): 8 s on 4 vCPUs (Intel Xeon).", "Our DFT code, r²SCAN single point, 3 runs (18 atoms): from 11 s (192 k-points, light settings) to 24 s (324 k-points) on 4 vCPUs (AMD EPYC), summing to 58 s.", "Our DFT code, r²SCAN single point, 8 runs (spin-polarised): from 10 s (18 atoms, 192 k-points, light settings) to 95 s (36 atoms, 128 k-points, light settings) on 16 vCPUs, summing to 6.5 min.", "Our DFT code, r²SCAN relaxation, 3 runs (18 atoms, 4 steps): from 14 s (147 k-points, spin-polarised) to 35 s (324 k-points, spin-polarised) on 16 vCPUs (AMD EPYC), summing to 63 s.", "Our DFT code, r²SCAN single point, 3 runs (spin-polarised, light settings): from 1.9 min (18 atoms, 192 k-points) to 2.9 min (36 atoms, 96 k-points) on 16 vCPUs (AMD EPYC), summing to 7.0 min.", "Our DFT code, r²SCAN single point with band energies (18 atoms, 324 k-points, bands at 71 k-points, spin-polarised): 37 s on 16 vCPUs (AMD EPYC).", "Our DFT code, r²SCAN single point with density of states (18 atoms, 81 k-points, 648-point k-mesh for the density of states, spin-polarised): 23 s on 16 vCPUs (AMD EPYC).", "Our DFT code, r²SCAN+SOC single point with density of states (18 atoms, 81 k-points, 648-point k-mesh for the density of states): 76 s on 16 vCPUs (AMD EPYC).", "Together these used 4.6 vCPU-hours."]}}